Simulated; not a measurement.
{"formula": "Rh2TeSeBr2", "space_group": "Cm", "property": "refractive index and optical absorption", "method": {"name": "r²SCAN+rVV10 by independent particles, moved to HSE06's gap, without excitons, local fields, phonons or spin–orbit coupling", "program": "dft", "known_error": "In our tests on 54 crystals with direct gaps over 1.2 eV, it missed the refractive index measured below the gap by 3% on average, while Abbe numbers were about a quarter too high, and absorption near the edge was often only half the measured."}, "notes": ["Local fields would lower the index and the absorption most for light polarised perpendicular to its layers. In our tests on four layered semiconductors, that index less the one within the layers was 0.2 to 0.6 too high, so a large birefringence may be half the real one, and a small one many times too small or of the wrong sign. If p, d or f levels of Te form a band edge, spin–orbit coupling mixes them, which can brighten a weak or forbidden transition, though not one that parity forbids, and can shrink the spread between polarisations.", "The onsets share the error of HSE06's gap. In our tests on 13 compounds of Ru, Rh or Os without moments, to which it gave under 2.3 eV, HSE06's gap was always wider than the measured one, by 0.35 eV on average.", "Coordinates of k are in the reciprocal axes of the conventional cell."], "caution": "Some of these results are doubtful; see the notes after them.", "structure": {"cell": {"a": 13.274, "b": 3.641, "c": 6.663, "beta": 117.08}, "sites": [["Rh", "2a", 0, 0, 0], ["Rh", "2a", 0.4974, 0, 0.4854], ["Te", "2a", 0.6173, 0, 0.2741], ["Se", "2a", 0.8984, 0, 0.2261], ["Br", "2a", 0.1178, 0, 0.7797], ["Br", "2a", 0.3704, 0, 0.7013]], "relaxed_in": "r²SCAN+rVV10", "starting_structure": "a calculated one from the Open Quantum Materials Database"}, "values": {"refractive_index_at_long_wavelengths": 3.17, "electronic_permittivity": 10.1, "refractive_index_at_589_nm": 4.13, "refractive_index_at_589_nm_by_polarisation": {"nearly perpendicular to the bc plane": 3.68, "along b": 4.28, "at 8° from c": 4.4}, "birefringence_at_long_wavelengths": 0.453, "birefringence_at_589_nm": 0.719, "abbe_number": null, "onset_of_direct_absorption_at_1_per_μm_eV": 1.8, "onset_above_band_gap_eV": 0.23, "onset_of_direct_absorption_at_10_per_μm_eV": 2.18, "direct_absorption_at_589_nm_per_μm": 6.2, "efficiency_of_an_ideal_solar_cell_0.5_μm_thick_by_direct_absorption_percent": 23.9}, "ground_state": {"method": "r²SCAN+rVV10", "program": "dft", "energy_above_hull_meV_per_atom": 11, "magnetic_order": "none"}, "notes_on_the_results": {"notes": ["Every transition is moved up by 0.76 eV, which makes the least direct gap 1.58 eV, as in HSE06. That is also its band gap, to within 0.02 eV.", "The transition across r²SCAN+rVV10's least direct gap, at the zone-boundary point k = (1, 0, −0.5), is forbidden or nearly so: its Kane energy 2|p|²/m is under 0.01 eV. The first transition at that point whose mean Kane energy is 1 eV or more lies 0.92 eV higher.", "Some polarisation reaches 1 per μm at 1.75 eV, and at 1.92 eV all of them do, a spread of 0.17 eV. The first polarisation lies at 11° from a and the last along b, 90° apart.", "Up to 9 eV, the mean ε₂, smoothed by 0.1 eV, has peaks of 14 at 3.4 eV and 4.6 at 7.3 eV.", "Light of 589 nm lies above the direct gap, so the index there is the real part of a complex one, which we haven't tested and which can change fast with the wavelength. The mean index rises by 0.2170 from 656 to 486 nm, for an Abbe number of 14.5, which doesn't count, since the crystal absorbs at or near those wavelengths.", "Sunlight (AM1.5G) offers 26.4 mA/cm² above the band gap of 1.57 eV, of which a film 500 nm thick on a mirror, with no reflection at its front, absorbs 20.5. With only the radiative loss of a perfect absorber with that gap, a film's efficiency would be 23.9%.", "Spin–orbit coupling, which is left out, narrows the least direct gap by 0.05 eV, and may move the onsets by as much.", "The remaining notes are on the crystal's structure and ground state.", "In our tests on compounds of Rh, Ir, Pd, Pt or Au with oxygen or a halogen, so narrow a gap in r²SCAN+rVV10 was typically 45 to 65% narrower than HSE06's, which may itself be too wide."]}, "run_times": {"this_property": ["HSE06 single point with band energies (6 atoms, 108 k-points, bands at 7 k-points): 40 s on 16 vCPUs (Intel Xeon).", "r²SCAN+rVV10 single point with independent-particle optics (6 atoms, 240 k-points, 60-point k-mesh for the optics, 78 bands, k·p interpolation between the k-points): 69 s on 4 vCPUs (Intel Xeon).", "r²SCAN+rVV10 single point with independent-particle optics (6 atoms, 240 k-points, 1 k-point for the optics, 20 empty bands): 73 s on 4 vCPUs (Intel Xeon).", "Together these used 20 vCPU-minutes."]}}